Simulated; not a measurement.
{"formula": "Np2N3", "space_group": "Ia-3", "property": "relaxed structure and formation energy", "method": {"name": "r²SCAN", "program": "dft", "known_error": "On compounds of Pa to Cm in our tests, with or without rVV10, it missed over 50 measured formation enthalpies by 0.07 to 0.08 eV per atom and 147 volumes by 2.2% on average. Its competing phases and elements may have used any of our builds. Put on one zero, their energies agreed within 0.13 meV per atom in nine of ten, but about one magnetic run in fifty ended in another state."}, "notes": ["A learned potential took the relaxation's first steps, and DFT finished it. No distortion of lower symmetry was looked for, except any that an order of spins or orbitals brings, so the crystal may be unstable against one.", "The values with spin–orbit coupling rest on a further run, with no atom moved and the spins started along c. All the others leave it out. With Pa to Cm we haven't tested the coupling's effect on the formation energy against measurement, and it can differ much between functionals and between programs.", "The hull is built from a list of measured and predicted phases of these elements, in the same method. Most of those were relaxed by a learned potential and then loosely by DFT, which in a few left the potential's cell as it was.", "In our tests the cohesive energies of Th to Cm missed by up to 1 eV per atom.", "The states at the Fermi level are averaged over about 0.1 eV.", "A label such as Np1 counts that element's sites, in the structure's order.", "The formation energy is relative to α-Np and N₂ molecules.", "A partly filled 5f shell has several states in r²SCAN, and a calculation can end in one that is up to 0.1 eV per atom above the lowest, with another gap and another ranking of the magnetic orders. In our tests, r²SCAN's volumes for metals with moments on uranium, plutonium or americium ran from 6% too small to 15% too large.", "The moments on neptunium are the spins alone, without the orbital moment, which opposes the spin and is usually as large or larger. The real moments on neptunium, and their order, may be quite different, and in many such metals they vanish.", "Neptunium has no stable isotope, so this crystal is radioactive.", "DFT can miss strong correlation in the 5f bands of neptunium, so the real states at the Fermi level may be quite different.", "r²SCAN can give a metal moments that are too large, or that the real one lacks, and can choose the wrong order."], "values": {"formation_energy_eV_per_atom": -1.549, "energy_above_hull_meV_per_atom": 0, "cohesive_energy_eV_per_atom": 6.17, "band_gap_eV": 0.0, "states_at_fermi_level_per_eV_per_atom": 0.31, "unenhanced_sommerfeld_coefficient_mJ_per_K2_per_mol_of_atoms": 0.72, "density_g_per_cm3": 11.2, "volume_Å3_per_atom": 15.3, "magnetic_order": "ferromagnetic", "kind_of_order_is_decided_in_this_method": true, "net_moment_μB_per_formula_unit": 5.0, "formation_energy_with_spin_orbit_eV_per_atom": -1.59, "band_gap_with_spin_orbit_eV": 0.0, "states_at_fermi_level_with_spin_orbit_per_eV_per_atom": 0.38, "dimensions_of_bonding": 3, "is_polar": false, "nearest_neighbours_Å": {"Np–N": 2.26}, "neighbours": {"Np1": "6 N at 2.26 Å and 6 Np at 3.58 Å [NpN₆ octahedron, angles 79 to 101°]", "Np2": "6 N (2 at 2.27, 2 at 2.30 and 2 at 2.36 Å) and 6 Np (2 at 3.58 and 4 at 3.59 Å)", "N": "4 Np at 2.26 to 2.36 Å"}, "lowest_mixture_of_other_formulas": [{"formula": "Np16N25", "space_group": "R3", "share_of_atoms": 0.911, "formation_energy_eV_per_atom": -1.52, "structure_is_by_analogy": true}, {"formula": "NpN", "space_group": "Fm-3m", "share_of_atoms": 0.089, "formation_energy_eV_per_atom": -1.555, "structure_is_from": "the Materials Project"}], "energy_above_that_mixture_meV_per_atom": -26}, "measured": ["Measured at 298 K: a = 10.651 Å (Journal of the American Chemical Society, 2012; COD 4117453). The relaxed volume is 1.3% larger. In the measured cell, the relaxed fractional coordinates put every atom within 0.19 Å of its measured place. One Np atom's 6 nearest N in the measured crystal lie at a mean of 2.39 Å, and in the relaxed one the same atoms lie at a mean of 2.26 Å. Either the calculation or the measurement may be at fault, since published coordinates are often much less sure than the cell.", "Measured: volume 15.10 Å³/atom (298 K, diffraction)."], "structure": {"cell": {"a": 10.697}, "sites": [["Np", "8a", 0, 0, 0], ["Np", "24d", 0.2773, 0, 0.25], ["N", "48e", 0.0993, 0.1312, 0.6323]], "relaxed_in": "r²SCAN", "before_relaxation": {"source": "a measured one from the Crystallography Open Database", "space_group": "Ia-3", "cell": {"a": 10.651}, "sites": [["Np", "8a", 0, 0, 0], ["Np", "24d", 0.2743, 0, 0.25], ["N", "48e", 0.106, 0.147, 0.632]]}}, "notes_on_the_results": {"notes": ["Through its 6 N, each Np shares edges with 6 Np, and corners with 6 Np (Np–N–Np 120 to 124°).", "Another structure of this formula, one built by analogy with a form of U₂N₃, in space group P-3m1, lies 59 meV per atom above the crystal.", "The relaxed crystal is itself among the listed phases, one from the Materials Project, and the Materials Project or the COD lists a sample in its space group."]}, "run_times": {"relaxation_and_ground_state": ["The learned potential PET-OMat, first guess at the structure, which DFT may not use (40 atoms): 9 s on 4 vCPUs (Intel Xeon).", "r²SCAN single point (40 atoms, 3×3×3 k-mesh, spin-polarised): 4.0 min on 4 vCPUs (AMD EPYC).", "r²SCAN single point, 12 runs (40 atoms): from 53 s (5×5×5 k-mesh, light settings) to 9.0 min (5×5×5 k-mesh, spin-polarised, light settings) on 16 vCPUs (AMD EPYC), summing to 48 min.", "r²SCAN single point, 9 runs (spin-polarised, light settings): from 9.4 min (40 atoms, 5×5×5 k-mesh) to 2.8 h (160 atoms, 3×3×3 k-mesh) on 32 vCPUs, summing to 6.5 h.", "r²SCAN relaxation, 2 runs (40 atoms, 4×4×4 k-mesh): 4.0 min (7 steps) and 5.7 min (spin-polarised, 6 steps) on 16 vCPUs (AMD EPYC).", "r²SCAN single point, with its SCF unconverged, 8 runs (spin-polarised): from 8.2 min (40 atoms, 5×5×5 k-mesh, light settings) to 3.0 h (40 atoms, 6×6×6 k-mesh) on 16 vCPUs (AMD EPYC), summing to 5.9 h.", "r²SCAN single point, with its SCF unconverged, 4 runs (spin-polarised): from 19 min (80 atoms, 5×5×5 k-mesh) to 89 min (160 atoms, 4×4×4 k-mesh) on 32 vCPUs (AMD EPYC), summing to 3.3 h.", "r²SCAN relaxation, with its SCF unconverged, 5 runs (spin-polarised): from 15 min (80 atoms, 32 k-points) to 48 min (160 atoms, 16 k-points) on 16 vCPUs (AMD EPYC), summing to 2.3 h.", "r²SCAN relaxation, out of memory, 2 runs (spin-polarised): 9 s (160 atoms, 16 k-points) and 11 s (80 atoms, 32 k-points) on 32 vCPUs (AMD EPYC).", "r²SCAN relaxation, unfinished (40 atoms, 4×4×4 k-mesh, spin-polarised): 5.0 h on 32 vCPUs (AMD EPYC).", "r²SCAN single point, out of memory, 3 runs (spin-polarised): from 2 s (80 atoms, 5×5×5 k-mesh) to 6 s (160 atoms, 4×4×4 k-mesh) on 32 vCPUs, summing to 12 s.", "r²SCAN single point with band energies, 2 runs (40 atoms, 256 k-points, spin-polarised): 4.2 min (bands at 14 k-points) and 6.1 min (bands at 38 k-points) on 16 vCPUs (AMD EPYC).", "r²SCAN single point with density of states (40 atoms, 32 k-points, 256-point k-mesh for the density of states, spin-polarised): 2.5 min on 16 vCPUs (AMD EPYC).", "r²SCAN+SOC single point with density of states (40 atoms, 32 k-points, 256-point k-mesh for the density of states): 50 min on 16 vCPUs (AMD EPYC).", "Together these used 638 vCPU-hours."]}}